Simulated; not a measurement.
{"formula": "AgMgSn2Te4", "space_group": "P2/m", "property": "Bader charges", "method": {"name": "r²SCAN+rVV10, with Bader's analysis of the density", "program": "our DFT code", "known_error": "In our tests on over 100 crystals, our DFT code's and VASP's mean charges of an element differed by 0.01 e in the median, and by about 0.3 e at most, in perchlorates, where our DFT code's match a calculation with all the electrons."}, "notes": ["Sites are numbered by element in the order of the structure's list, and are given only where an element's atoms differ by 0.05 e or more.", "A Bader charge is not an oxidation state: in a salt it's usually smaller, and in an alloy it also counts how the atoms share the space.", "Our own script averages the atoms' charges, and gives any maximum of the density on a bond between two like atoms of a non-metal or metalloid to those atoms.", "Electrons between the atoms, as in an electride, count as an atom's unless the density has a maximum there.", "The values leave out spin–orbit coupling."], "structure": {"cell": {"a": 7.442, "b": 4.284, "c": 7.481, "beta": 109.55}, "sites": [["Ag", "1a", 0, 0, 0], ["Mg", "1f", 0, 0.5, 0.5], ["Sn", "1e", 0.5, 0.5, 0], ["Sn", "1g", 0.5, 0, 0.5], ["Te", "2m", 0.2342, 0, 0.7405], ["Te", "2n", 0.2345, 0.5, 0.2479]], "relaxed_in": "r²SCAN+rVV10", "starting_structure": "a calculated one from the Alexandria database"}, "values": {"mean_charges_e": {"Ag": 0.22, "Mg": 1.61, "Sn": 0.75, "Te": -0.83}, "charges_of_unlike_sites_e": {"Sn1": 0.78, "Sn2": 0.72, "Te1": -0.94, "Te2": -0.72}, "mean_basin_volumes_Å3": {"Ag": 20.8, "Mg": 7.0, "Sn": 24.0, "Te": 37.2}}, "ground_state": {"method": "r²SCAN+rVV10", "program": "our DFT code", "energy_above_hull_meV_per_atom": 31, "magnetic_order": "none"}, "run_times": {"this_property": ["Our DFT code, r²SCAN+rVV10 single point with Bader charges (8 atoms, 384 k-points): 15 s on 16 vCPUs (AMD EPYC)."]}}